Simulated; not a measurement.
{"formula": "Co2SiO4", "space_group": "Pnma", "property": "band gap and magnetic moments under pressure", "method": {"name": "r²SCAN+U (U = 2.3 eV on Co), from cells of slightly less and more volume with the shape and atoms relaxed, at 0 K", "program": "dft", "known_error": "In our tests of r²SCAN on nine mostly stiff crystals without moments, the gap's dE/d ln V was on average 1.0 eV from the measured one and its dE/dP 7 meV per GPa, though a soft crystal's error per GPa can be many times that, and those tests say nothing of a magnet's slopes."}, "notes": ["The remaining notes are on the crystal's structure and ground state.", "In our tests on oxides, the gap in r²SCAN with a U missed measured ones by 0.5 eV on average, and was about as often too wide as too narrow.", "r²SCAN+U can choose the wrong magnetic order, or give one to a crystal that really has none."], "values": {"gap_slope_with_pressure_meV_per_GPa": -22.2, "gap_slope_with_log_volume_eV": 3.24, "least_direct_gap_slope_with_log_volume_eV": 3.3, "log_moment_slope_with_log_volume": 0.06, "hydrostatic_bulk_modulus_GPa": 146}, "measured": ["The measured bulk modulus is 148.2 GPa, at room temperature, from the elastic constants, on a single crystal (quoted by Lin and Chen, European Journal of Mineralogy, 2011).", "Crystals usually soften as they warm, so a modulus that is measured at room temperature tends to lie below the true one at 0 K.", "Measured: bulk modulus 150.2 GPa (olivine).", "Measured: bulk modulus 148.2 GPa (olivine, single crystal, 298 K, adiabatic, Hill average of single-crystal constants, resonance)."], "structure": {"cell": {"a": 10.265, "b": 6.027, "c": 4.799}, "sites": [["Co", "4a", 0, 0, 0], ["Co", "4c", 0.2207, 0.25, 0.4899], ["Si", "4c", 0.4039, 0.25, 0.9274], ["O", "4c", 0.0507, 0.25, 0.716], ["O", "4c", 0.408, 0.25, 0.2652], ["O", "8d", 0.165, 0.5343, 0.2806]], "relaxed_in": "r²SCAN+U (U = 2.3 eV on Co)", "starting_structure": "a measured one from the Crystallography Open Database"}, "ground_state": {"method": "r²SCAN+U", "program": "dft", "energy_above_hull_meV_per_atom": 0, "band_gap_eV": 2.99, "magnetic_order": "antiferromagnetic"}, "notes_on_the_results": {"notes": ["With 2% less and more volume (steps of 0.02 in ln V), and the shape and atoms relaxed, in the same magnetic order, the pressure changes by +3.06 and −2.79 GPa, which is a bulk modulus of 146 GPa. Each 1% of volume changes a by 0.47%, b by 0.32% and c by 0.22%.", "The r²SCAN+U gap changes by −65 meV when squeezed and by +65 meV when stretched, so dE/d ln V is 3.24 eV and dE/dP is −22.2 meV per GPa.", "The least direct gap changes by −66 meV when squeezed and by +66 meV when stretched, so its dE/d ln V is 3.30 eV and its dE/dP is −22.6 meV per GPa.", "The integral of the spin density's size, which is 0.84 μB per atom, changes by −0.13% when squeezed and by +0.12% when stretched, so d ln m/d ln V is 0.06."]}, "run_times": {"this_property": ["r²SCAN+U relaxation in a fixed cell, 6 runs (28 atoms, 120 k-points, spin-polarised): from 65 s (2 steps) to 1.8 min (4 steps) on 16 vCPUs (AMD EPYC), summing to 8.6 min.", "r²SCAN+U single point with band energies, 3 runs (28 atoms, 120 k-points, spin-polarised): from 43 s (bands at 63 k-points) to 51 s (bands at 65 k-points) on 16 vCPUs (AMD EPYC), summing to 2.4 min.", "Together these used 2.9 vCPU-hours."]}}